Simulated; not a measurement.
{"formula": "MnCrWO6", "space_group": "P-1", "property": "magnetic ordering temperature, exchange couplings and magnons", "method": {"name": "r²SCAN+U (U = 1.7 eV on Mn, 1 eV on Cr and 3 eV on W) fit to collinear orders' energies, with a classical Monte Carlo", "program": "The DFT code and UppASD 6.0.2", "known_error": "On oxides and fluorides with a U it was mostly too low, and came within a quarter of the measured ordering temperature for 7 of 9 in our first test but only 1 of 11 in a second, where it gave 0.1 to 2 times the measured one, and it was far too high for a ferromagnetic iodide."}, "notes": ["These values belong to the calculated collinear order, which may well not be the real one, and another order would have others.", "The couplings are from the energies of collinear orders, with the relaxed crystal held. 22 runs were made, in cells of up to 72 atoms. The k-meshes have 18 to 24 points.", "The Curie–Weiss temperature is much rougher than an ordering temperature, and can have the wrong sign where couplings compete.", "A coupling's neighbours are the number of such pairs that an atom of its first site has, on average.", "With a U the couplings and magnons may still be too strong. Classical spins order too low, which can hide that in the temperature.", "An element's sites are numbered as they come in the structure.", "The values leave out spin–orbit coupling.", "The remaining notes are on the crystal's structure and ground state.", "In our tests on oxides, the gap in r²SCAN with a U missed measured ones by 0.5 eV on average, and was about as often too wide as too narrow.", "r²SCAN+U can choose the wrong magnetic order, or give one to a crystal that really has none.", "With a U, an order of the d orbitals can distort a crystal far more than it really does."], "caution": "The crystal's structure or ground state is in some doubt; see the notes after the results.", "structure": {"cell": {"a": 4.931, "b": 4.933, "c": 8.873, "alpha": 92.01, "beta": 92.41, "gamma": 118.11}, "sites": [["Mn", "1a", 0, 0, 0], ["Mn", "1b", 0, 0, 0.5], ["Cr", "2i", 0.3328, 0.666, 0.2502], ["W", "2i", 0.3358, 0.6631, 0.7497], ["O", "2i", 0.0028, 0.6643, 0.3712], ["O", "2i", 0.015, 0.6781, 0.868], ["O", "2i", 0.321, 0.9863, 0.6311], ["O", "2i", 0.3352, 0.9969, 0.1293], ["O", "2i", 0.3572, 0.3689, 0.8677], ["O", "2i", 0.3689, 0.3552, 0.368]], "relaxed_in": "r²SCAN+U (U = 1.7 eV on Mn, 1 eV on Cr and 3 eV on W)", "starting_structure": "a calculated one from the Alexandria database"}, "values": {"neel_temperature_K": 96, "mean_field_temperature_K": 188, "curie_weiss_temperature_K": 75, "model_keeps_the_order": null, "magnon_bandwidth_meV": null, "mean_spins_with_what_they_induce_μB": {"Mn2": 4.0, "Mn1": 4.0, "Cr": 3.0}, "chief_couplings": [{"pair": "Mn2–Cr", "distance_Å": 3.53, "neighbours": 2, "spins": "parallel", "J_meV": 14.6}, {"pair": "Mn2–Cr", "distance_Å": 3.59, "neighbours": 2, "spins": "opposed", "J_meV": 4.9}, {"pair": "Mn2–Cr", "distance_Å": 3.76, "neighbours": 2, "spins": "opposed", "J_meV": -8.7}, {"pair": "Mn1–Cr", "distance_Å": 3.54, "neighbours": 2, "spins": "parallel", "J_meV": 15.3}, {"pair": "Mn1–Cr", "distance_Å": 3.58, "neighbours": 2, "spins": "parallel", "J_meV": 6.8}, {"pair": "Mn1–Cr", "distance_Å": 3.77, "neighbours": 2, "spins": "opposed", "J_meV": -8.7}, {"pair": "Mn2–Mn2", "distance_Å": 4.93, "neighbours": 2, "spins": "opposed", "J_meV": -1.0}, {"pair": "Mn2–Mn2", "distance_Å": 5.07, "neighbours": 2, "spins": "opposed", "J_meV": 2.8}, {"pair": "Cr–Cr", "distance_Å": 4.93, "neighbours": 2, "spins": "parallel", "J_meV": -3.2}, {"pair": "Cr–Cr", "distance_Å": 4.93, "neighbours": 2, "spins": "opposed", "J_meV": -3.1}, {"pair": "Cr–Cr", "distance_Å": 5.07, "neighbours": 2, "spins": "opposed", "J_meV": 0.6}, {"pair": "Mn1–Mn1", "distance_Å": 4.93, "neighbours": 2, "spins": "parallel", "J_meV": -1.3}]}, "ground_state": {"method": "r²SCAN+U", "program": "dft", "energy_above_hull_meV_per_atom": 76, "magnetic_order": "antiferromagnetic"}, "notes_on_the_results": {"notes": ["They are fitted to E = −Σ J e·e over pairs of unit vectors, so a positive J favours parallel spins. There are 16 couplings, out to 5.1 Å, which take in those of longer bonds. Of the couplings, 4 are too small to tell from none, and taken as none. The fit misses the energies by 0.33 meV per spin, where those energies span 49 meV per spin.", "All of one atom's couplings add up to: Mn2 +33.2, Mn1 +58.9, Cr +47.7 meV. In such a sum each counts as positive where it favours this order. In the model, parallel spins lie 14 meV per spin above this order, with the structure held.", "Cooled in UppASD, the model ends in a spiral or canted state, 0.11 meV per spin below this order. That gain is 0.5% of the cooled state's energy. In that state the Mn1–Cr pairs at 3.58 Å that are parallel in this order have a mean cosine of +0.65, and the Mn2–Cr pairs at 3.59 Å that are opposed in this order have a mean cosine of −0.36. The gain is under twice what the fit misses its own energies by, so it doesn't show which state is really lower.", "In a classical Monte Carlo (UppASD) the cooled state orders at 96 K, against 188 K in mean field. That state isn't the collinear order that was calculated, but is nearly level with it and has no net moment either, so its temperatures are taken for the crystal's.", "With the same couplings, quantum spins that all had one S would have mean-field and Curie–Weiss temperatures (S + 1)/S times as large as these classical ones. But the model's moments differ in size, and if the real spins do too, no such factor holds.", "The remaining notes are on the crystal's structure and ground state.", "The crystal's structure is within 0.1 Å of space group C2/c.", "The crystal's relaxation began in space group P-31c with 18 atoms in the primitive cell, and didn't keep that symmetry.", "Against the structure on which the magnetic orders were first compared, the lowest one's relaxation strains the crystal by up to 4.4% and shifts atoms by up to 0.11 Å."]}, "run_times": {"this_property": ["r²SCAN+U single point, 22 runs (spin-polarised): from 15 s (36 atoms, 24 k-points) to 60 s (72 atoms, 18 k-points) on 16 vCPUs, summing to 12 min.", "UppASD, classical Heisenberg Monte Carlo temperature scan with the model's ground state (8 spins and 42 couplings per cell, supercells of some thousands of spins): 33 s on 16 vCPUs (AMD EPYC).", "Together these used 3.5 vCPU-hours."]}}